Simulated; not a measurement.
{"material": "amorphous SiO₂/largely crystalline HfO₂ with an oxide layer of 75% Tc and 25% Zr", "family": "dipole layers between amorphous silica and largely crystalline hafnia", "design": {"dopant": "Tc", "codopant": "Zr", "share": 25}, "added_cations_1e14_per_cm2": {"Tc": 5.44, "Zr": 1.81}, "method": "Learned potentials made this structure. NEP89 quenched the two films, and PET-MAD relaxed them, and then, with every mass set to 25 u, melted the middle of the stack at 5000 K, held it at 3200 K for 4.5 ps, cooled it to 1400 K in 9 ps and then to 100 K, and relaxed it. r²SCAN at 500 eV (PAW, Γ point, dipole correction) then relaxed it for up to 12 steps, towards 0.12 eV/Å. Atoms tagged 0 stayed where the potentials put them, and those tagged 2 moved as one body. The undoped stacks' and crystalline oxides' values were calculated beforehand in the DFT code, with the same PAW files. A threshold shift is the vacuum step of a blank, which is the same stack with a layer of HfO₂, less this stack's. In trials with Tc alone, no chain of bonds joined the silica to the hafnia in 8 of 11 cells. The shift of such a cell is that of two separate faces with the oxide between them, and not of a bonded gate stack.", "check_against_measurements": "This method missed its check: for six elements, differences between mean shifts were 0.32 V off, where 0.25 was allowed and predicting no change gives 0.44. That supports a large change's direction, and not its size. The other quantities are unchecked. No measured shift was compared for Tc. No measured shift was compared for Zr.", "limits": "There is no silicon channel, gate metal or fixed charge, and the layer was put at the interface by hand. The potentials have no explicit long-range electrostatics. PET-MAD's energies favour large dipoles more than r²SCAN's do, so it probably exaggerates differences between layers. The slab's free faces can set its gap. The melt's height is fixed by an assumed volume for each oxide, which the added thickness mostly repeats.", "note": "This is one small glass. Its step scatters from glass to glass by 0.6 to 1.2 V, depending on the layer, so only the mean of many is a prediction. A state's shares are as the DFT code divides it among the atoms, and another division would give other shares.", "zero_of_the_shifts": "The blank only adds HfO₂ to HfO₂, which should shift nothing, yet its vacuum step lies 0.26 ± 0.05 V from that of the stack with no layer, for an unknown cause. So the zero of these shifts is unsure by about that much, and those from the blank were mostly more negative than the measured ones. This layer's mean shift is negative from the blank and positive from the stack with no layer, so the calculation doesn't show which way it moves a threshold.", "left_out_of_the_mean_because": "the gap was under 0.2 eV", "r2SCAN": {"vacuum_step_hafnia_less_silica_eV": -0.325, "slab_gap_eV": 0.008, "highest_filled_state_shares": {"O": 0.96, "Si": 0.0, "Hf": 0.04, "Tc": 0.0, "Zr": 0.0}, "lowest_empty_state_shares": {"O": 0.67, "Si": 0.01, "Hf": 0.02, "Tc": 0.29, "Zr": 0.0}, "threshold_shift_V": -0.82, "largest_force_left_eV_per_angstrom": 0.876, "dopants": {"Tc": {"effective_coordination_number": 3.94, "oxygen_bond_angstrom": 1.728, "share_of_its_oxygens_on_Si": 0.08, "share_of_its_oxygens_on_Hf": 0.46}, "Zr": {"effective_coordination_number": 4.56, "oxygen_bond_angstrom": 2.015, "share_of_its_oxygens_on_Si": 0.4, "share_of_its_oxygens_on_Hf": 0.3}}, "Si_O_Si_bridges": 44, "oxygens_on_one_Si": 8, "O_O_bonds": 0}, "structure_from_the_learned_potentials": {"cell_angstrom": [10.5, 10.5, 32.0], "elements": "O O O O O O O O O Si O O Si Si O Si Si Si O O O O O O O Si O O O O O Si O O O O O O O O O O Si Si Si O Si O O O Si O O O Si Si O O Si Si Si O Si O Si Si O O Si O Si Si O Hf O O Hf Hf Hf O O Hf Hf O O O O Hf O O O O Hf Hf Hf Hf Hf O O O O Hf Hf O O O Hf O Hf O O O Hf Hf O O Hf O O Hf O Hf O O O Hf Hf O O O O O O Hf O O O O O O O O O O O O O O O Tc O Tc O O Tc O Tc O O O O O Tc O O O O O O Zr O O Zr O O O Tc", "tags": "011011101101010001010010001001110010000111001101111111010001000001001111211122121221111211221111112221122222122211212222221212211111221222121111111111111111111111111111111111111", "positions_angstrom": [[2.528, 2.356, 8.022], [2.433, 7.514, 11.386], [9.677, 0.795, 10.628], [9.384, 2.866, 5.749], [2.703, 2.795, 12.544], [10.387, 5.092, 12.461], [10.201, 0.058, 13.15], [5.701, 1.542, 8.407], [4.025, 2.229, 10.352], [1.488, 7.792, 10.145], [9.777, 0.232, 6.019], [0.211, 6.835, 10.482], [1.121, 2.605, 8.796], [9.388, 1.058, 12.196], [4.651, 5.591, 5.48], [5.046, 5.304, 8.634], [5.757, 1.38, 6.795], [9.925, 9.828, 9.989], [10.267, 6.33, 7.835], [6.1, 2.57, 13.441], [6.161, 8.542, 8.137], [0.676, 4.146, 8.639], [9.316, 9.703, 15.487], [8.3, 8.687, 6.468], [2.06, 7.514, 8.62], [2.782, 2.344, 6.403], [2.786, 0.311, 11.55], [6.246, 7.569, 5.694], [6.214, 5.723, 7.602], [8.991, 8.864, 10.839], [0.951, 9.329, 10.113], [9.667, 5.899, 11.25], [2.756, 3.814, 5.716], [6.211, 10.37, 6.32], [6.591, 2.186, 10.813], [10.495, 1.789, 7.955], [9.468, 9.701, 8.473], [2.093, 6.323, 6.31], [4.251, 1.66, 6.181], [4.448, 9.236, 10.19], [1.4, 2.225, 10.331], [6.57, 8.184, 10.954], [6.706, 8.83, 6.64], [8.045, 3.649, 6.336], [4.104, 9.857, 11.681], [8.613, 4.271, 17.169], [3.29, 5.213, 6.298], [8.249, 8.692, 13.285], [9.697, 2.604, 12.484], [4.909, 6.655, 9.548], [2.718, 1.882, 11.211], [5.582, 4.058, 9.458], [7.841, 0.82, 12.6], [8.36, 6.555, 11.901], [1.117, 7.121, 7.349], [6.43, 1.442, 12.222], [1.428, 1.684, 5.755], [7.371, 4.934, 5.508], [9.78, 4.975, 8.601], [9.868, 3.894, 13.403], [6.162, 5.963, 5.997], [6.855, 2.518, 6.359], [9.676, 9.382, 6.903], [8.59, 4.231, 7.776], [10.389, 1.69, 6.323], [5.558, 8.153, 9.65], [3.717, 4.89, 7.828], [0.492, 8.458, 6.657], [7.957, 8.115, 11.789], [9.125, 4.955, 10.068], [5.456, 2.483, 9.697], [9.663, 9.229, 13.974], [3.683, 9.032, 26.521], [6.166, 3.323, 18.431], [0.07, 3.058, 22.964], [9.062, 1.486, 21.261], [1.934, 2.632, 26.09], [1.934, 7.881, 26.088], [1.91, 2.769, 22.722], [7.185, 6.592, 26.457], [2.262, 3.982, 21.152], [3.683, 5.217, 24.99], [5.434, 7.88, 26.089], [1.951, 1.625, 18.645], [3.19, 3.81, 15.926], [5.333, 3.701, 20.21], [6.679, 2.472, 22.258], [0.187, 10.467, 24.99], [8.982, 8.258, 21.204], [7.247, 1.689, 18.189], [0.181, 3.782, 26.514], [5.432, 9.347, 24.701], [1.951, 9.913, 22.148], [5.496, 0.816, 22.175], [5.521, 4.22, 22.24], [3.472, 2.532, 20.175], [5.796, 0.184, 18.894], [1.387, 9.652, 19.953], [0.184, 6.593, 26.457], [3.685, 1.342, 26.463], [1.934, 4.096, 24.699], [8.689, 10.139, 21.805], [2.372, 3.916, 14.093], [8.936, 9.351, 24.697], [1.936, 1.37, 24.509], [8.937, 6.622, 24.502], [8.934, 2.63, 26.083], [0.185, 9.034, 26.514], [8.694, 3.173, 22.268], [7.181, 3.78, 26.51], [5.43, 1.368, 24.503], [7.185, 1.341, 26.454], [9.611, 6.327, 21.133], [2.048, 6.095, 21.932], [5.434, 6.619, 24.505], [3.1, 4.224, 18.68], [5.432, 2.631, 26.084], [8.933, 4.099, 24.695], [8.939, 1.371, 24.501], [0.183, 5.216, 24.988], [1.936, 6.618, 24.505], [7.184, 10.464, 24.988], [0.114, 10.213, 22.819], [3.684, 3.783, 26.516], [9.862, 0.4, 18.372], [7.183, 5.216, 24.988], [3.684, 10.465, 24.994], [0.23, 5.724, 22.75], [7.267, 4.814, 22.936], [7.979, 6.792, 16.233], [3.788, 5.212, 22.859], [3.705, 10.482, 22.932], [1.937, 9.345, 24.697], [8.935, 7.883, 26.085], [3.666, 6.596, 20.321], [3.684, 6.591, 26.46], [0.184, 1.341, 26.46], [5.431, 4.097, 24.694], [8.845, 4.484, 20.812], [7.184, 9.032, 26.514], [7.113, 10.312, 22.964], [5.308, 0.34, 12.171], [7.049, 9.652, 17.576], [0.841, 6.364, 20.34], [4.4, 0.67, 20.377], [0.41, 8.193, 13.809], [4.697, 2.089, 18.332], [8.977, 6.6, 18.824], [5.513, 8.461, 19.277], [4.058, 9.878, 15.666], [1.983, 1.371, 21.311], [8.051, 5.836, 17.609], [1.291, 5.635, 17.049], [2.266, 8.037, 22.032], [1.09, 0.139, 18.581], [6.283, 6.156, 20.96], [2.856, 5.046, 17.196], [4.155, 2.559, 22.215], [3.885, 8.892, 12.933], [2.652, 5.776, 13.794], [1.547, 9.814, 17.201], [5.62, 9.809, 15.045], [5.152, 7.414, 20.607], [3.089, 8.448, 15.315], [3.332, 0.792, 15.07], [7.922, 1.723, 15.404], [0.486, 3.674, 14.524], [6.06, 3.69, 16.126], [4.272, 10.031, 17.391], [8.369, 0.251, 16.91], [6.432, 5.468, 18.211], [3.953, 6.303, 17.049], [2.32, 7.698, 13.391], [5.057, 8.394, 21.963], [8.385, 4.243, 14.092], [6.85, 0.064, 20.545], [7.111, 3.167, 14.861]]}, "structure_after_r2SCAN": {"cell_angstrom": [10.5, 10.5, 32.0], "elements": "O O O O O O O O O Si O O Si Si O Si Si Si O O O O O O O Si O O O O O Si O O O O O O O O O O Si Si Si O Si O O O Si O O O Si Si O O Si Si Si O Si O Si Si O O Si O Si Si O Hf O O Hf Hf Hf O O Hf Hf O O O O Hf O O O O Hf Hf Hf Hf Hf O O O O Hf Hf O O O Hf O Hf O O O Hf Hf O O Hf O O Hf O Hf O O O Hf Hf O O O O O O Hf O O O O O O O O O O O O O O O Tc O Tc O O Tc O Tc O O O O O Tc O O O O O O Zr O O Zr O O O Tc", "tags": "011011101101010001010010001001110010000111001101111111010001000001001111211122121221111211221111112221122222122211212222221212211111221222121111111111111111111111111111111111111", "positions_angstrom": [[2.528, 2.356, 8.022], [2.561, 7.428, 11.307], [9.717, 0.718, 10.644], [9.384, 2.866, 5.749], [2.743, 2.672, 12.592], [10.251, 4.986, 12.559], [10.28, -0.107, 13.122], [5.701, 1.542, 8.407], [4.058, 2.234, 10.369], [1.51, 7.708, 10.162], [9.777, 0.232, 6.019], [0.274, 6.719, 10.578], [1.121, 2.605, 8.796], [9.503, 0.961, 12.221], [4.651, 5.591, 5.48], [5.046, 5.304, 8.634], [5.757, 1.38, 6.795], [9.938, 9.76, 9.986], [10.267, 6.33, 7.835], [6.147, 2.436, 13.478], [6.161, 8.542, 8.137], [0.676, 4.146, 8.639], [9.602, 9.314, 15.438], [8.3, 8.687, 6.468], [2.06, 7.514, 8.62], [2.782, 2.344, 6.403], [2.832, 0.273, 11.508], [6.246, 7.569, 5.694], [6.214, 5.723, 7.602], [8.98, 8.765, 10.764], [0.944, 9.233, 10.158], [9.666, 5.805, 11.294], [2.756, 3.814, 5.716], [6.211, 10.37, 6.32], [6.628, 2.18, 10.818], [10.495, 1.789, 7.955], [9.468, 9.701, 8.473], [2.093, 6.323, 6.31], [4.251, 1.66, 6.181], [4.463, 9.226, 10.156], [1.426, 2.215, 10.33], [6.561, 8.154, 10.951], [6.706, 8.83, 6.64], [8.045, 3.649, 6.336], [4.145, 9.825, 11.655], [8.537, 3.332, 17.519], [3.29, 5.213, 6.298], [8.331, 8.601, 13.237], [9.955, 2.452, 12.57], [4.906, 6.645, 9.548], [2.745, 1.85, 11.203], [5.597, 4.057, 9.452], [7.936, 0.833, 12.61], [8.33, 6.486, 11.85], [1.117, 7.121, 7.349], [6.495, 1.384, 12.201], [1.428, 1.684, 5.755], [7.371, 4.934, 5.508], [9.78, 4.975, 8.601], [9.95, 3.738, 13.52], [6.162, 5.963, 5.997], [6.855, 2.518, 6.359], [9.676, 9.382, 6.903], [8.59, 4.231, 7.776], [10.389, 1.69, 6.323], [5.562, 8.137, 9.639], [3.717, 4.89, 7.828], [0.492, 8.458, 6.657], [7.962, 8.046, 11.749], [9.152, 4.895, 10.076], [5.482, 2.482, 9.704], [9.809, 9.01, 13.876], [4.117, 8.019, 26.643], [6.399, 2.464, 18.472], [0.506, 2.002, 23.075], [9.506, 0.477, 21.403], [2.368, 1.618, 26.213], [2.368, 6.867, 26.21], [2.374, 1.822, 22.854], [7.62, 5.578, 26.579], [2.684, 2.985, 21.235], [4.117, 4.203, 25.112], [5.868, 6.866, 26.211], [2.404, 0.49, 18.803], [3.309, 3.638, 15.976], [5.686, 2.772, 20.3], [7.111, 1.473, 22.328], [0.621, 9.454, 25.112], [9.374, 7.212, 21.4], [7.575, 0.862, 18.376], [0.616, 2.769, 26.636], [5.866, 8.334, 24.823], [2.356, 8.939, 22.307], [5.918, -0.19, 22.298], [5.942, 3.222, 22.331], [3.858, 1.513, 20.281], [6.258, -0.758, 19.027], [1.408, 8.763, 20.221], [0.619, 5.579, 26.579], [4.119, 0.329, 26.585], [2.368, 3.083, 24.821], [9.111, 9.093, 21.953], [2.522, 3.81, 14.143], [9.37, 8.338, 24.819], [2.37, 0.356, 24.631], [9.371, 5.608, 24.625], [9.368, 1.616, 26.206], [0.619, 8.021, 26.637], [9.109, 2.177, 22.432], [7.615, 2.767, 26.632], [5.864, 0.354, 24.625], [7.619, 0.328, 26.576], [10.028, 5.306, 21.287], [2.501, 5.119, 22.011], [5.868, 5.606, 24.627], [3.465, 3.178, 18.719], [5.866, 1.617, 26.206], [9.367, 3.086, 24.818], [9.373, 0.358, 24.623], [0.617, 4.202, 25.111], [2.37, 5.605, 24.628], [7.618, 9.451, 25.11], [0.514, 9.208, 22.971], [4.118, 2.77, 26.638], [10.237, -0.369, 18.339], [7.617, 4.203, 25.111], [4.118, 9.452, 25.116], [0.684, 4.72, 22.875], [7.696, 3.802, 23.069], [8.254, 5.928, 16.464], [4.193, 4.187, 22.982], [4.143, 9.471, 23.061], [2.371, 8.331, 24.819], [9.369, 6.869, 26.207], [4.125, 5.653, 20.446], [4.118, 5.578, 26.583], [0.618, 0.328, 26.582], [5.865, 3.084, 24.816], [9.291, 3.462, 20.975], [7.618, 8.019, 26.636], [7.533, 9.299, 23.088], [5.397, 0.264, 12.114], [7.455, 8.893, 17.536], [1.249, 5.336, 20.437], [4.866, -0.313, 20.502], [0.539, 7.976, 13.605], [5.051, 1.1, 18.429], [9.102, 5.657, 19.1], [6.062, 7.462, 19.355], [4.255, 9.312, 15.935], [2.453, 0.374, 21.471], [8.146, 4.992, 17.854], [1.093, 4.336, 17.602], [2.675, 7.07, 22.073], [1.37, -0.874, 18.735], [6.722, 5.176, 21.125], [2.783, 4.29, 17.577], [4.593, 1.565, 22.334], [3.928, 8.869, 12.913], [2.82, 5.602, 13.634], [1.868, 8.599, 17.511], [5.73, 9.63, 15.169], [5.631, 6.449, 20.7], [3.421, 7.909, 15.26], [3.284, 0.194, 15.781], [8.119, 1.218, 15.498], [0.633, 3.665, 14.592], [6.148, 2.863, 16.272], [4.632, 9.018, 17.614], [8.654, -0.326, 16.963], [6.48, 4.727, 18.35], [3.422, 5.837, 17.739], [2.481, 7.537, 13.308], [5.514, 7.484, 22.012], [8.49, 3.823, 14.32], [7.358, -0.946, 20.642], [7.238, 2.617, 14.945]]}, "run_times": ["melt and quench of 2 cells with the learned potential PET-MAD, 64 runs (177 atoms): 2,389 to 5,946 s each on 4 vCPUs (AMD EPYC, Intel Xeon).", "r²SCAN relaxation, 128 runs (177 atoms): 175 to 1,146 s each on 16 vCPUs (AMD EPYC, Intel Xeon).", "HSE06 single point, 2 runs (177 atoms): 829 to 1,433 s each on 16 vCPUs (AMD EPYC, Intel Xeon)."]}